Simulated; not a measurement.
{"formula": "BiScO4", "space_group": "Cmmm", "property": "point defect", "of": {"defect": "Fe on Sc's site"}, "method": {"name": "r²SCAN supercell at one k-point, searched from several starting structures in PBEsol, corrected for its size, and set against HSE06's band edges", "program": "VASP 6.6.1, with our DFT code for the band edges and the permittivity, and pydefect 0.10.1 for the correction", "known_error": "Twenty-nine levels of Ti to Cu, nearly all in tetrahedral semiconductors, were 0.2 eV from measured ones on average, but both in gaps of over 3.5 eV were 0.8 too high; formation energies were 0.5 eV off for Schottky and Frenkel pairs, nearly all in halides, and a like calculation of neutral oxygen vacancies was 0.8 eV off."}, "notes": ["Charges from +3 to −3 were calculated, in a supercell of 72 atoms whose images lie 9.7 Å apart. There, at one mean-value k-point, away from Γ, VASP relaxed 37 defect structures with PBEsol, and then, with r²SCAN, the best at each charge that the defect held. A relaxation stops, often at its first step in the second functional, once it is predicted to gain under 4 meV more in the first or 8 meV in the second, and that gain is counted. One that runs out of steps may have up to 50 meV left. The size correction (after Kumagai and Oba) uses a static permittivity of 16.5 to 17.6 by axis.", "Only the nearest neighbours are listed, so longer bonds may be left out."], "caution": "Some of these results are doubtful; see the notes after them.", "values": {"stable_charges": null, "transition_levels": null, "formation_energy_with_fermi_level_at_valence_band_top_eV": null, "formation_energy_with_fermi_level_in_mid_gap_eV": null}, "structure": {"cell": {"a": 6.735, "b": 6.992, "c": 3.282}, "sites": [["Bi", "2a", 0, 0, 0], ["Sc", "2c", 0.5, 0, 0.5], ["O", "4g", 0.3059, 0, 0], ["O", "4j", 0, 0.1952, 0.5]], "relaxed_in": "r²SCAN", "starting_structure": "a calculated one from the Alexandria database"}, "ground_state": {"method": "r²SCAN", "program": "our DFT code", "energy_above_hull_meV_per_atom": 22, "magnetic_order": "none"}, "notes_on_the_results": {"notes": ["The band edges are HSE06's, by our DFT code, 1.7 eV apart. Aligned by the mean electrostatic potential, HSE06's valence-band top lies 0.81 eV below r²SCAN's, and its conduction-band bottom 0.26 eV above r²SCAN's, whose gap is 0.67 eV with the supercell's settings. These values leave out spin–orbit coupling, which widens the ground state's gap by 0.04 eV. Unless it is said below, a deep level stays put while those edges move, so its depth changes by that edge's shift.", "The defect's levels aren't settled, since at a charge of +3 a run didn't finish or didn't settle.", "The study goes on without counting those runs of the defect, so none of the numbers below is settled. That leaves no calculated state at a charge of +3, though one there may be stable. It may lie far lower, so any formation energy below may be far too high, and any charge beyond those that were calculated is a guess. As the Fermi level rises through the gap, the defect's charge goes from +2 to +1, then 0. (+2/+1) lies 0.72 eV above the valence-band top and 1.02 eV below the conduction-band bottom. (+1/0) lies 1.16 eV above the valence-band top and 0.58 eV below the conduction-band bottom.", "At a charge of 0, with five unpaired electrons and 84% of the atoms' spin on one Fe, it has 6 O at 2.00 to 2.06 Å, where Sc had 6 O at 2.10 to 2.13 Å. At a charge of +1, with four unpaired electrons and 87% of the atoms' spin on one Fe, it has 6 O at 1.89 to 2.08 Å, where Sc had 6 O at 2.10 to 2.13 Å. At a charge of +2, with three unpaired electrons and 86% of the atoms' spin on one Fe, it has 6 O at 1.87 to 1.95 Å, where Sc had 6 O at 2.10 to 2.13 Å.", "Formation energy, not settled: 0.16 eV with the Fermi level in mid-gap (−1.44 eV at the valence-band top and 0.45 eV at the conduction-band bottom), with chemical potentials, counted from the elements at 0 K, of −4.27 eV for Fe and −9.64 eV for Sc, in equilibrium with solid Sc₂O₃ from the Materials Project and solid FeO₂ from our own calculations. By these energies the crystal can't form from O₂ at 1000 K and 1 bar (−1.10 eV for O), so, of the growths that its competing phases allow, the one that needs the least of that gas is taken, whether or not it is the best. Where the energy is below zero, the defect would form until it had moved the Fermi level. These energies put the crystal 20 meV per atom above its competing phases of other formulas, which is within the functional's error, so it is taken as level with them, which narrows the chemical potentials' range or fixes them.", "At a charge of +2 the defect can capture an electron from the conduction-band bottom, which frees 1.02 eV. Its luminescence isn't settled, since its levels aren't, so these numbers are only for information. The atoms then move, by 1.6 amu^½ Å in mass-weighted distance, and give 0.54 eV to phonons, so the emission peaks at 0.48 eV. Of that relaxation, 0.17 eV is the correction for the cell's size, mostly for the ions' polarisation beyond it. The motion and its forces are only those within the cell. By the forces that set off that motion, the phonons' mean energy is 63 meV, and so the Huang–Rhys factor is 8.6. That makes the band 0.44 eV wide at half its height in the cold, and 0.48 eV at 300 K. The two states' parabolas cross 0.11 eV up, which is the classical barrier to capture without light. Any error in HSE06's gap passes into these energies.", "At a charge of +3 at least one starting structure didn't settle, or rearranged the whole cell, and is left out. Where Fe has a partly filled d or f shell, its levels are less sure, since r²SCAN misplaces such a shell.", "The remaining notes are on the crystal's structure and ground state.", "At its size, the gap in r²SCAN is typically 20 to 40% too narrow, by our tests, and can be under half the real one."]}, "run_times": {"this_property": ["Our DFT code, r²SCAN single point (6 atoms, 128 k-points): 5 s on 4 vCPUs (AMD EPYC).", "Our DFT code, HSE06 single point with band energies (6 atoms, 216 k-points, bands at 1 k-point): 31 s on 16 vCPUs (AMD EPYC).", "Our DFT code, r²SCAN single point with band energies (6 atoms, 216 k-points, bands at 4 k-points): 6 s on 4 vCPUs (AMD EPYC).", "Our DFT code, r²SCAN DFPT Γ-point phonons, permittivity and Born charges with their ground state (6 atoms, 512 k-points, further k-points of its own for the field's response): 42 s on 16 vCPUs (AMD EPYC).", "pydefect, finite-size charge corrections, 40 runs: 2 to 3 s each on 4 vCPUs, summing to 83 s.", "Its runs, timed or not, include those on the perfect crystal, and any on an element, but not those behind its hull of competing phases."]}}